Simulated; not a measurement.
{"formula": "InGa3Sn3", "space_group": "P6_3/m", "property": "plasma frequency and Fermi velocity", "method": {"name": "r²SCAN", "program": "The DFT code and BoltzTraP2 26.3.1", "known_error": "In our tests on 28 metals, its plasma frequencies missed the measured ones by 13% in the median and were mostly too high, most of all in the magnets Fe and FeSn, at 1.7 and 2.6 times the measured."}, "notes": ["BoltzTraP2 interpolated the bands from 11248 irreducible k-points. The sums over the Fermi surface are at 300 K, without spin–orbit coupling. The plasma frequency is Drude's, unscreened. All electrons are taken to have one mean free path λ, which isn't calculated. Correlations that make electrons heavier are left out.", "The remaining notes are on the crystal's structure and ground state.", "r²SCAN puts grey tin, the reference for Sn, about 0.1 eV per atom too far below white tin, the metal (against the real difference in Mehl et al., arXiv:2010.07168). So a metal's formation energy can be about 0.1 eV too high for each Sn atom, as our fit to measured intermetallics also finds, with a wide scatter. That changes its energy above the hull only where elemental Sn is a competing phase."], "caution": "The crystal's structure or ground state is in some doubt; see the notes after the results.", "structure": {"cell": {"a": 8.777, "c": 4.942}, "sites": [["In", "2c", "1/3", "2/3", 0.25], ["Ga", "6h", 0.0318, 0.2028, 0.25], ["Sn", "6h", 0.4328, 0.3584, 0.25]], "relaxed_in": "r²SCAN", "starting_structure": "a calculated one from the Alexandria database"}, "values": {"plasma_frequency_eV": 7.05, "rms_fermi_velocity_1e5_m_per_s": 9.85, "resistivity_times_mean_free_path_1e-16_ohm_m2": 10.3, "lowest_plasma_frequency_eV": 6.24, "highest_plasma_frequency_eV": 8.45, "resistivity_times_mean_free_path_along_best_axis_1e-16_ohm_m2": 7.64, "resistivity_times_mean_free_path_along_worst_axis_1e-16_ohm_m2": 12.5}, "ground_state": {"method": "r²SCAN", "program": "dft", "energy_above_hull_meV_per_atom": 196, "magnetic_order": "none"}, "notes_on_the_results": {"notes": ["The plasma frequency is 6.24 eV in the ab plane and 8.45 along c, with a root mean square of 7.05. On their own k-mesh, these sums have 0.46 states per eV and atom at the Fermi level.", "The resistivity times λ is 12.5 × 10⁻¹⁶ Ω m² in the ab plane and 7.64 along c, with a harmonic mean of 10.3.", "The remaining notes are on the crystal's structure and ground state.", "Started from a learned potential's guess instead, DFT relaxes the crystal into another form, with space group P6_3/m and 26.23 Å³ per atom, which is 51 meV per atom lower, and which the energy above the hull doesn't count."]}, "run_times": {"this_property": ["r²SCAN single point with band energies, 21 runs (14 atoms, 200 k-points): from 14 s (bands at 84 k-points) to 3.0 min (bands at 1,607 k-points) on 16 vCPUs (Intel Xeon), summing to 30 min.", "BoltzTraP2, band interpolation and Boltzmann transport, 5 runs (14 atoms, 10 bands): from 10 s (546 irreducible k-points) to 22 s (1,406 irreducible k-points) on 4 vCPUs (AMD EPYC), summing to 70 s.", "BoltzTraP2, band interpolation and Boltzmann transport, 2 runs (14 atoms, 10 bands): 92 s (3,942 irreducible k-points) and 10 min (11,248 irreducible k-points) on 32 vCPUs (AMD EPYC).", "Together these used 14 vCPU-hours."]}}